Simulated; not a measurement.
{"formula": "Mg3Nb2O8", "space_group": "Cmce", "property": "dielectric response", "method": {"name": "r²SCAN perturbation theory, at 0 K", "program": "dft", "known_error": "In our tests against measurements, in r²SCAN, electronic permittivities under 5, in transition metals' compounds, were typically 10% off (4 crystals), and static ones under 20 were 4% off (85, mostly measured at room temperature)."}, "notes": ["The indices and the reflectance, at normal incidence, hold well below the gap and above the vibrations, and the polarisability is by Clausius and Mossotti's relation. A single permittivity is a mean over directions, and the single index and the reflectance follow from the mean electronic permittivity. The principal indices are listed lowest first, and the birefringence is their spread.", "Tensors have x along a and y in the plane of a and b, and a Born tensor is that of the atom at its site's listed position, with a row for each direction of the field. An element's sites are numbered in the structure's order.", "The listed frequencies are harmonic, at Γ and transverse, with each degenerate set given once. Stability away from Γ wasn't calculated.", "The remaining notes are on the crystal's structure and ground state.", "In a wide-gap oxide of Ti, V, Nb, Ta, Mo or W, the gap in r²SCAN is typically 0 to 15% below the measured edge of absorption, by our tests."], "structure": {"cell": {"a": 6.124, "b": 11.861, "c": 8.574}, "sites": [["Mg", "4a", 0, 0, 0], ["Mg", "8e", 0.25, 0.1305, 0.25], ["Nb", "8f", 0, 0.1246, 0.6176], ["O", "8f", 0, 0.0012, 0.2423], ["O", "8f", 0, 0.2434, 0.2322], ["O", "16g", 0.2418, 0.1162, 0.4917]], "relaxed_in": "r²SCAN", "starting_structure": "a guess, made by putting other elements into another crystal's structure, and relaxing or resizing it with learned potentials"}, "values": {"static_permittivity": 8.46, "electronic_permittivity": 3.41, "ionic_permittivity": 5.05, "refractive_index": 1.85, "principal_refractive_indices": [1.838, 1.845, 1.855], "birefringence": 0.017, "reflectance_below_the_gap": 0.088, "electronic_polarisability_Å3_per_formula_unit": 16.5, "static_permittivity_tensor": [[8.18, 0, 0], [0, 9.08, 0], [0, 0, 8.12]], "electronic_permittivity_tensor": [[3.38, 0, 0], [0, 3.4, 0], [0, 0, 3.44]], "born_charges_e": [{"site": "Mg1", "mean": 2.43, "tensor": [[3.0, 0, 0], [0, 1.93, -0.37], [0, -0.6, 2.36]]}, {"site": "Mg2", "mean": 2.41, "tensor": [[2.03, 0, -0.56], [0, 2.75, 0], [0.03, 0, 2.45]]}, {"site": "Nb", "mean": 4.04, "tensor": [[3.93, 0, 0], [0, 4.04, 0.09], [0, 0.15, 4.15]]}, {"site": "O1", "mean": -2.04, "tensor": [[-1.47, 0, 0], [0, -2.45, 0.83], [0, 1.03, -2.2]]}, {"site": "O2", "mean": -1.92, "tensor": [[-1.33, 0, 0], [0, -2.8, 0.84], [0, 1.03, -1.64]]}, {"site": "O3", "mean": -1.85, "tensor": [[-2.33, 0.13, 0.94], [0.17, -1.25, -0.02], [0.84, -0.18, -1.97]]}], "infrared_active_frequencies_cm-1": [160, 163, 179, 194, 210, 216, 232, 251, 278, 279, 305, 309, 315, 332, 358, 362, 372, 378, 396, 411, 415, 416, 441, 457, 651, 666, 752, 770, 826, 851, 872], "permittivity_that_each_adds": [0.03, 0.01, 0.0, 0.12, 0.13, 0.01, 0.0, 0.0, 0.16, 0.21, 0.23, 0.03, 0.14, 0.13, 0.45, 0.93, 0.15, 0.72, 0.1, 0.25, 0.02, 0.0, 0.01, 0.0, 0.38, 0.36, 0.32, 0.08, 0.05, 0.03, 0.0], "other_optical_frequencies_cm-1": [104, 118, 127, 137, 169, 169, 176, 176, 208, 223, 226, 246, 246, 259, 263, 286, 289, 311, 312, 312, 319, 348, 351, 371, 374, 402, 408, 408, 409, 417, 437, 450, 453, 453, 467, 650, 712, 737, 749, 751, 765, 798, 854, 863], "highest_polar_longitudinal_frequency_cm-1": 891}, "ground_state": {"method": "r²SCAN", "program": "dft", "energy_above_hull_meV_per_atom": 46, "magnetic_order": "none"}, "notes_on_the_results": {"notes": ["Of the 5.05 that the ions add to the mean permittivity, 0.93 comes from the vibration at 362 cm⁻¹ (kinetic energy 68% Mg and 31% O), 0.72 from that at 378 cm⁻¹ (56% Mg and 43% O) and 0.45 from that at 358 cm⁻¹ (80% Mg and 18% O). The lowest vibration that adds 0.1 or more is at 194 cm⁻¹ (57% Mg and 42% O), and adds 0.12. The polar vibrations' mean frequency, weighted by what each adds and taken over inverse squares, is 362 cm⁻¹.", "The lowest optical vibration's kinetic energy is 63% Nb and 34% O, and the highest one's 91% O.", "The structure's symmetry forbids piezoelectricity."]}, "run_times": {"this_property": ["r²SCAN DFPT Γ-point phonons, permittivity and Born charges with their ground state (26 atoms, 45 k-points, further k-points of its own for the field's response): 55 s on 16 vCPUs (AMD EPYC)."]}}